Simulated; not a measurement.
{"formula": "Rb3HoSc2S6", "space_group": "C2/m", "property": "relaxed structure and formation energy", "method": {"name": "r²SCAN+rVV10", "program": "our DFT code"}, "notes": ["A learned potential took the relaxation's first steps, and DFT finished it. No distortion of lower symmetry was looked for, except any that an order of spins or orbitals brings, so the crystal may be unstable against one.", "The hull is built from a list of measured and predicted phases of these elements, in the same method. Most of those were relaxed by a learned potential and then loosely by DFT, which in a few left the potential's cell as it was.", "A label such as Rb1 counts that element's sites, in the structure's order.", "The formation energy is relative to bcc Rb, hcp Ho (taken without spin, though weak 5d moments would lower that metal by about 20 meV per atom in r²SCAN with 4f frozen), hcp Sc (ferromagnetic in r²SCAN+rVV10, unlike the real metal; the moments lower that metal by about 40 meV per Sc atom) and orthorhombic S₈.", "Our list of phases has no other structure of this formula, so none was compared.", "Ho is calculated as trivalent, with its 4f electrons held in the core, so their moment and levels are left out. Its PAW file is pslibrary's, regenerated with an added f projector that was set by agreement with VASP.", "Holding 4f in the core leaves false steps in formation energy from one lanthanide to the next. The energy above the hull mostly cancels these steps. A frozen 4f shell overstates the lanthanides' contraction. In our r²SCAN tests against measured cells, insulators' volumes were typically 2% too large with Pr or Nd and 1 to 2% too small with Dy to Tm, against 0.5% too large with Y, La or Lu.", "The gap in r²SCAN+rVV10 is usually too narrow, but the 4f levels that are left out, above all Pr's and Tb's, can really lie inside a wide gap, and make the real one narrower still."], "values": {"formation_energy_eV_per_atom": -2.071, "energy_above_hull_meV_per_atom": 6, "band_gap_eV": 2.23, "gap_is_direct": false, "least_direct_gap_eV": 2.72, "density_g_per_cm3": 3.92, "volume_Å3_per_atom": 24.85, "magnetic_order_without_4f_moments": "none", "dimensions_of_bonding": 3, "is_polar": false, "nearest_neighbours_Å": {"Sc–S": 2.63, "Ho–S": 2.72, "Rb–S": 3.22}, "neighbours": {"Rb1": "6 S (2 at 3.22 and 4 at 3.29 Å)", "Rb2": "6 S (2 at 3.23, 2 at 3.28 and 2 at 3.29 Å)", "Ho": "6 S at 2.72 Å [HoS₆ octahedron, angles 85 to 95°]", "Sc": "6 S at 2.63 Å [ScS₆ octahedron, angles 84 to 94°]", "S1": "2 Sc at 2.63 Å, 1 Ho at 2.72 Å and 3 Rb (1 at 3.22 and 2 at 3.28 Å)", "S2": "2 Sc at 2.63 Å, 1 Ho at 2.72 Å and 3 Rb (1 at 3.23 and 2 at 3.29 Å)"}, "shortest_distances_of_other_pairs_Å": {"Rb–Rb": 3.84, "Sc–Sc": 3.89, "Ho–Sc": 3.89}, "lowest_mixture_of_other_formulas": [{"formula": "RbScS2", "space_group": "R-3m", "share_of_atoms": 0.667, "formation_energy_eV_per_atom": -2.024}, {"formula": "RbHoS2", "space_group": "R-3m", "share_of_atoms": 0.333, "formation_energy_eV_per_atom": -2.183, "structure_is_from": "the Materials Project"}], "energy_above_that_mixture_meV_per_atom": 6}, "structure": {"cell": {"a": 6.743, "b": 11.682, "c": 7.899, "beta": 106.56}, "sites": [["Rb", "2a", 0, 0, 0], ["Rb", "4g", 0, 0.3357, 0], ["Ho", "2d", 0, 0.5, 0.5], ["Sc", "4h", 0, 0.1669, 0.5], ["S", "4i", 0.2179, 0, 0.6866], ["S", "8j", 0.2347, 0.3278, 0.6876]], "relaxed_in": "r²SCAN+rVV10", "before_relaxation": {"source": "a calculated one from the Alexandria database", "space_group": "C2/m", "cell": {"a": 6.818, "b": 11.807, "c": 7.963, "beta": 106.6}, "sites": [["Rb", "2a", 0, 0, 0], ["Rb", "4g", 0, 0.3352, 0], ["Ho", "2d", 0, 0.5, 0.5], ["Sc", "4h", 0, 0.1668, 0.5], ["S", "4i", 0.2173, 0, 0.6852], ["S", "8j", 0.2342, 0.3277, 0.6859]]}}, "notes_on_the_results": {"notes": ["Through its 6 S, Ho shares edges with 6 Sc. Through its 6 S, Sc shares edges with 3 Ho and 3 Sc. That count leaves out Rb.", "No moments survive from a start with parallel spins.", "The band gap is indirect, from Γ to the zone-boundary point k = (0, 1, 0). The least direct gap lies at a point near k = (0.48, 0.36, −0.48). Here k is in the reciprocal axes of the conventional cell."], "on_the_method": {"known_error": "On compounds with a large volume per atom in our tests, it missed measured formation enthalpies by 0.06 eV per atom and volumes by 1.7% on average. Its competing phases and elements may have used any of our builds. Put on one zero, their energies agreed within 0.13 meV per atom in nine of ten, but about one magnetic run in fifty ended in another state."}}, "run_times": {"relaxation_and_ground_state": ["The learned potential PET-OMat, first guess at the structure, which DFT may not use (12 atoms): 6 s on 4 vCPUs (Intel Xeon).", "Our DFT code, r²SCAN+rVV10 single point (12 atoms, 32 k-points, spin-polarised): 10 s on 4 vCPUs (AMD EPYC).", "Our DFT code, r²SCAN+rVV10 single point (12 atoms, 180 k-points): 27 s on 16 vCPUs (Intel Xeon).", "Our DFT code, r²SCAN+rVV10 relaxation (12 atoms, 32 k-points, 4 steps): 8 s on 16 vCPUs (Intel Xeon).", "Our DFT code, r²SCAN+rVV10 single point with band energies, 2 runs (12 atoms, 40 k-points): 7 s (bands at 34 k-points) and 8 s (bands at 76 k-points) on 16 vCPUs (Intel Xeon).", "Our DFT code, r²SCAN+rVV10 single point with band energies (12 atoms, 40 k-points, bands at 18 k-points): 6 s on 4 vCPUs (AMD EPYC).", "Together these used 15 vCPU-minutes."]}}